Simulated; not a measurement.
{"formula": "Sc2RuIrGa4", "space_group": "Amm2", "property": "orbital make-up of the electronic states", "method": {"name": "r²SCAN, with Löwdin's projections of the states", "program": "our DFT code", "known_error": "In our tests on 61 crystals, our DFT code and VASP agreed within 0.05 eV on a centre and 1 point on a share nine times in ten, but another choice of orbitals often changes a share by 10 to 60% of itself, and typically moves a centre by 0.1 eV, or by 0.3 for an early metal's d and 0.7 for a metal's p."}, "notes": ["Our DFT code projects the states on free atoms' orbitals, made orthogonal by Löwdin's method, and our own script averages over energy, so counts and shares are approximate.", "A shell's centre is the mean energy of the middle 80% of its filled states, over all its element's atoms, and its marks are the means around their 10% and 90% points. Its count includes its share of the bonds, so a formally empty shell has one too.", "Energies are from the Fermi level, and states are counted down to −12 eV, or −17 for Sc 3d, Ga 4s and Ga 4p. A shell may have gaps between its marks, so its centre is a mean and needn't be a level. Weight in a distant band can pull a mark far out, and the centre too.", "Densities of states are of both spins, and are converged to about 5%, except beside narrow peaks and in dips. Those at the Fermi level are averaged over about 0.1 eV, so beside a steep edge they take in its tail.", "The rest of the states lies in shells that aren't named, such as most elements' outer s, or in no orbital, as between the atoms. Most metals' empty p shells aren't projected on, so their neighbours' counts and shares take in part of that weight.", "The d shell of Sc is wide enough to take in part of the neighbours' states, so its weight in the filled states and at the Fermi level can be too high.", "These states are calculated without spin–orbit coupling, which would split Ir 5d."], "structure": {"cell": {"a": 6.543, "b": 4.205, "c": 9.681}, "sites": [["Sc", "2a", 0, 0, 0], ["Sc", "2b", 0.5, 0, 0.1627], ["Ru", "2a", 0, 0, 0.2812], ["Ir", "2b", 0.5, 0, 0.8765], ["Ga", "4c", 0.198, 0, 0.7111], ["Ga", "4c", 0.3005, 0, 0.4459]], "relaxed_in": "r²SCAN", "starting_structure": "a calculated one from the Open Quantum Materials Database"}, "values": {"filled_shells": {"Sc 3d": {"electrons_per_atom": 1.7, "centre_eV": -2.14, "lower_mark_eV": -6.0, "upper_mark_eV": -0.2}, "Ru 4d": {"electrons_per_atom": 7.5, "centre_eV": -2.06, "lower_mark_eV": -4.2, "upper_mark_eV": -0.7}, "Ir 5d": {"electrons_per_atom": 8.1, "centre_eV": -2.86, "lower_mark_eV": -4.8, "upper_mark_eV": -1.1}, "Ga 4s": {"electrons_per_atom": 1.1, "centre_eV": -6.97, "lower_mark_eV": -9.4, "upper_mark_eV": -2.6}, "Ga 4p": {"electrons_per_atom": 2.3, "centre_eV": -3.33, "lower_mark_eV": -7.5, "upper_mark_eV": -0.6}}, "states_at_the_fermi_level_per_eV_per_atom": 0.6, "mean_states_per_eV_per_atom_in_ranges_from_the_fermi_level": {"−1.5 to 0 eV": 0.68, "−0.3 to 0 eV": 0.62, "0 to 0.3 eV": 0.62, "0 to 1.5 eV": 0.39}, "shares_at_the_fermi_level_percent": {"Sc 3d": 32, "Ga 4p": 30, "Ru 4d": 19, "Ir 5d": 10, "Ga 4s": 3, "the rest": 6}, "states_at_the_fermi_level_per_eV_per_atom_of_its_element": {"Sc 3d": 0.78, "Ru 4d": 0.93, "Ir 5d": 0.5, "Ga 4s": 0.034, "Ga 4p": 0.36}}, "ground_state": {"method": "r²SCAN", "program": "our DFT code", "energy_above_hull_meV_per_atom": 75, "magnetic_order": "none"}, "notes_on_the_results": {"notes": ["Within 1.5 eV of the Fermi level the density of states, per eV and atom and averaged over about 0.1 eV, is highest (0.81) at −1.15 eV. Within 1.5 eV of the Fermi level it is lowest (0.20) at +1.25 eV."]}, "run_times": {"this_property": ["Our DFT code, r²SCAN single point with density of states (8 atoms, 486 k-points, 2,890-point k-mesh for the density of states): 44 s on 16 vCPUs (AMD EPYC)."]}}